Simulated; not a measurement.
{"material": "amorphous SiO₂/largely crystalline HfO₂ with an oxide layer of 50% In and 50% Nb, at 10.9×10¹⁴ cations/cm²", "family": "thinner and thicker dipole layers between amorphous silica and largely crystalline hafnia", "design": {"dopant": "Nb", "codopant": "In", "share": 50, "cations": 12}, "added_cations_1e14_per_cm2": {"In": 5.44, "Nb": 5.44}, "method": "Learned potentials made this structure. NEP89 quenched the two films, and PET-MAD relaxed them, and then, with every mass set to 25 u, melted the middle of the stack at 5000 K, held it at 3200 K for 4.5 ps, cooled it to 1400 K in 9 ps and then to 100 K, and relaxed it. r²SCAN at 500 eV (PAW, Γ point, dipole correction) then relaxed it for up to 12 steps, towards 0.12 eV/Å. Atoms tagged 0 stayed where the potentials put them, and those tagged 2 moved as one body. The undoped stacks' and crystalline oxides' values were calculated beforehand in the DFT code, with the same PAW files. A threshold shift is the vacuum step of a blank, which is the same stack with a layer of HfO₂, less this stack's. The blank's layer has as many cations as this one. What HSE06 adds to the blank is taken from a blank with eight. No cell was tested for whether bonds still join the silica to the hafnia.", "check_against_measurements": "At this dose the method failed its check. With La, Al and Y, mean shifts from the blank were 0.37 V off, where predicting no shift gives 0.29, though the three came out in the measured order. From the stack with no layer, which wasn't the check's zero, they were 0.20 V off. The measured values were interpolated or scaled from other doses, and the other elements and quantities are unchecked at this one. No measured shift was compared for In. No measured shift was compared for Nb.", "limits": "There is no silicon channel, gate metal or fixed charge, and the layer was put at the interface by hand. The potentials have no explicit long-range electrostatics. PET-MAD's energies favour large dipoles more than r²SCAN's do, so it probably exaggerates differences between layers. The slab's free faces can set its gap. The melt's height is fixed by an assumed volume for each oxide, which the added thickness mostly repeats.", "note": "This is one small glass. Its step scatters from glass to glass by 0.6 to 1.2 V, depending on the layer, so only the mean of many is a prediction. A state's shares are as the DFT code divides it among the atoms, and another division would give other shares.", "zero_of_the_shifts": "The blank only adds HfO₂ to HfO₂, which should shift nothing, yet its vacuum step lies 0.41 ± 0.05 V from that of the stack with no layer, for an unknown cause. So the zero of these shifts is unsure by about that much, and those from the blank were mostly more negative than the measured ones. This layer's mean shift is negative from the blank and positive from the stack with no layer, so the calculation doesn't show which way it moves a threshold.", "threshold_shift_of_all_cells_V": {"mean": -0.185, "standard_error": 0.071, "cells": 127, "mean_from_the_stack_with_no_layer": 0.226}, "r2SCAN": {"vacuum_step_hafnia_less_silica_eV": -1.088, "slab_gap_eV": 3.364, "highest_filled_state_shares": {"Si": 0.0, "O": 0.96, "Hf": 0.04, "Nb": 0.0, "In": 0.0}, "lowest_empty_state_shares": {"Si": 0.0, "O": 0.33, "Hf": 0.04, "Nb": 0.62, "In": 0.01}, "threshold_shift_V": -0.665, "largest_force_left_eV_per_angstrom": 0.15, "dopants": {"In": {"effective_coordination_number": 5.17, "oxygen_bond_angstrom": 2.128, "share_of_its_oxygens_on_Si": 0.35, "share_of_its_oxygens_on_Hf": 0.27}, "Nb": {"effective_coordination_number": 4.35, "oxygen_bond_angstrom": 1.901, "share_of_its_oxygens_on_Si": 0.12, "share_of_its_oxygens_on_Hf": 0.44}}, "Si_O_Si_bridges": 43, "oxygens_on_one_Si": 10, "O_O_bonds": 0}, "structure_from_the_learned_potentials": {"cell_angstrom": [10.5, 10.5, 31.0], "elements": "Si O O O O O O O O O Si O Si O O Si Si Si O O O O Si O O O O O Si O O Si O O O Si Si O O O O O O O O Si O Si O O Si Si Si O Si Si Si Si O O Si O O Si O O O Si O O Si O O O Hf Hf Hf O O Hf Hf O O O O Hf O O O Hf O O Hf O O O Hf O O Hf Hf Hf O Hf O O O O Hf O Hf O O O Hf Hf O O O O Hf O Hf O Hf O O O O Hf O O O O O O O Hf O O O O Hf Hf O Nb O O Nb O O O O O O In O O O O Nb Nb In O O Nb O O O In O O O O In In Nb O In O", "tags": "101111111000101100001001001001001111110001001000101111111000110011000111211211111111222211121212121221211221222221112122212122121222112111211222111111111111111111111111111111111111", "positions_angstrom": [[6.905, 4.43, 11.55], [1.604, 3.578, 8.696], [9.123, 1.503, 9.745], [0.212, 3.073, 10.938], [7.726, 5.709, 12.078], [8.052, 9.646, 9.818], [6.893, 0.473, 11.785], [5.97, 4.733, 10.266], [5.492, 9.23, 10.536], [5.848, 6.997, 9.058], [1.526, 3.075, 7.162], [8.261, 9.441, 5.431], [9.307, 2.332, 11.098], [1.726, 1.472, 7.097], [8.672, 0.41, 16.173], [0.434, 8.478, 12.028], [8.939, 3.014, 6.078], [4.393, 4.19, 7.104], [9.164, 0.213, 7.554], [5.529, 4.785, 6.046], [4.253, 1.072, 10.438], [5.599, 0.946, 6.26], [9.341, 0.075, 5.937], [0.289, 9.377, 13.343], [7.541, 5.536, 7.616], [2.897, 3.779, 6.499], [3.9, 3.852, 14.297], [0.413, 10.182, 5.675], [8.28, 0.438, 8.875], [1.888, 7.564, 12.042], [4.138, 5.215, 8.337], [7.196, 8.347, 6.064], [1.476, 5.212, 10.827], [7.471, 8.298, 11.908], [0.433, 9.256, 10.572], [2.402, 4.154, 14.845], [1.569, 8.919, 9.438], [5.918, 3.924, 12.724], [1.435, 9.415, 7.915], [3.192, 10.084, 6.027], [8.231, 4.339, 5.374], [9.4, 1.544, 12.539], [5.116, 2.912, 7.8], [6.744, 0.899, 8.59], [8.384, 6.796, 9.818], [7.1, 5.345, 6.056], [7.702, 2.66, 7.101], [7.386, 6.855, 8.56], [2.939, 9.376, 10.13], [7.171, 6.848, 5.376], [1.566, 3.691, 10.326], [4.932, 5.798, 9.612], [3.348, 1.643, 11.645], [7.968, 3.242, 11.282], [4.341, 10.082, 9.838], [8.364, 7.038, 11.431], [6.98, 9.574, 11.047], [1.708, 10.411, 6.658], [7.702, 8.119, 7.593], [9.097, 1.572, 5.286], [5.102, 4.836, 13.835], [7.302, 2.096, 18.032], [4.488, 10.1, 8.256], [6.295, 1.896, 7.398], [1.665, 7.3, 9.393], [4.288, 1.496, 13.021], [5.653, 8.899, 6.081], [4.717, 10.113, 6.647], [10.487, 3.394, 6.588], [2.888, 3.108, 11.084], [2.255, 6.586, 10.717], [3.847, 6.364, 10.657], [4.622, 6.017, 25.714], [0.552, 6.162, 22.03], [1.349, 5.787, 20.155], [6.061, 9.52, 24.187], [1.543, 2.383, 20.508], [5.256, 0.611, 19.946], [3.154, 6.07, 21.463], [9.551, 0.679, 21.642], [9.769, 7.756, 21.812], [2.936, 8.577, 20.737], [0.278, 2.283, 22.073], [5.306, 4.403, 20.14], [2.18, 6.019, 25.663], [0.81, 2.519, 24.182], [9.872, 9.519, 25.714], [4.946, 0.77, 23.896], [5.629, 2.457, 21.923], [6.854, 9.689, 20.294], [5.131, 5.168, 17.588], [10.195, 7.769, 23.899], [1.519, 9.614, 19.801], [4.947, 7.768, 23.901], [0.402, 9.585, 22.065], [10.196, 4.27, 23.898], [6.785, 5.925, 20.297], [2.18, 2.519, 25.655], [3.619, 1.133, 16.08], [8.726, 4.267, 25.291], [6.063, 2.519, 24.192], [6.432, 2.563, 19.889], [9.872, 6.018, 25.714], [4.363, 7.712, 21.678], [4.813, 2.616, 18.478], [4.946, 4.268, 23.9], [2.222, 0.766, 23.7], [8.415, 9.335, 21.481], [0.811, 6.02, 24.188], [2.18, 9.522, 25.661], [3.474, 4.266, 25.288], [7.431, 2.522, 25.67], [7.474, 4.264, 23.707], [10.043, 2.824, 17.33], [4.119, 4.346, 21.784], [9.272, 4.461, 18.562], [7.474, 0.774, 23.707], [2.752, 4.052, 20.124], [7.473, 7.768, 23.706], [4.621, 9.518, 25.711], [3.474, 0.767, 25.286], [0.162, 0.751, 19.975], [6.06, 6.018, 24.19], [2.743, 5.905, 18.582], [3.475, 7.767, 25.289], [7.431, 9.522, 25.661], [5.66, 5.973, 22.116], [2.224, 4.27, 23.702], [5.419, 9.592, 22.08], [8.725, 7.768, 25.29], [9.874, 2.517, 25.711], [10.195, 0.768, 23.896], [0.311, 7.878, 20.059], [2.605, 4.044, 16.522], [4.621, 2.516, 25.714], [3.11, 2.593, 21.988], [7.837, 4.045, 19.938], [4.228, 0.891, 21.802], [7.431, 6.02, 25.663], [5.813, 7.786, 20.208], [7.778, 1.127, 20.632], [2.223, 7.768, 23.705], [0.811, 9.519, 24.186], [8.726, 0.768, 25.29], [0.8, 0.456, 15.475], [0.319, 9.143, 16.003], [10.469, 6.018, 18.434], [4.578, 6.275, 13.407], [8.367, 2.21, 16.565], [2.349, 2.269, 18.413], [6.169, 4.987, 15.042], [3.703, 9.259, 14.122], [8.419, 6.567, 21.071], [7.737, 6.236, 18.45], [0.493, 9.284, 17.853], [7.28, 9.367, 16.531], [6.248, 0.09, 14.703], [7.737, 2.689, 14.865], [1.435, 2.843, 14.587], [8.149, 4.415, 16.806], [6.663, 5.716, 16.689], [4.207, 0.765, 18.015], [1.426, 2.094, 16.61], [5.565, 10.276, 17.354], [6.483, 7.484, 16.258], [4.423, 0.344, 14.522], [2.034, 0.82, 11.997], [9.854, 7.275, 11.969], [2.613, 0.626, 20.676], [2.895, 7.264, 14.028], [0.296, 4.019, 19.893], [7.851, 9.178, 18.637], [1.826, 5.532, 14.35], [2.93, 10.016, 18.353], [7.375, 1.469, 13.378], [9.37, 7.771, 18.387], [3.514, 4.27, 18.254], [9.173, 8.204, 16.181], [0.698, 1.022, 13.461], [1.656, 8.056, 15.545]]}, "structure_after_r2SCAN": {"cell_angstrom": [10.5, 10.5, 31.0], "elements": "Si O O O O O O O O O Si O Si O O Si Si Si O O O O Si O O O O O Si O O Si O O O Si Si O O O O O O O O Si O Si O O Si Si Si O Si Si Si Si O O Si O O Si O O O Si O O Si O O O Hf Hf Hf O O Hf Hf O O O O Hf O O O Hf O O Hf O O O Hf O O Hf Hf Hf O Hf O O O O Hf O Hf O O O Hf Hf O O O O Hf O Hf O Hf O O O O Hf O O O O O O O Hf O O O O Hf Hf O Nb O O Nb O O O O O O In O O O O Nb Nb In O O Nb O O O In O O O O In In Nb O In O", "tags": "101111111000101100001001001001001111110001001000101111111000110011000111211211111111222211121212121221211221222221112122212122121222112111211222111111111111111111111111111111111111", "positions_angstrom": [[6.85, 4.375, 11.505], [1.604, 3.578, 8.696], [9.121, 1.457, 9.794], [0.153, 3.081, 10.941], [7.675, 5.652, 12.056], [8.041, 9.62, 9.786], [7.016, 0.392, 11.868], [6.026, 4.697, 10.148], [5.501, 9.238, 10.559], [5.848, 6.997, 9.058], [1.526, 3.075, 7.162], [8.261, 9.441, 5.431], [9.255, 2.312, 11.147], [1.726, 1.472, 7.097], [8.631, 0.271, 15.672], [0.396, 8.398, 11.967], [8.939, 3.014, 6.078], [4.393, 4.19, 7.104], [9.164, 0.213, 7.554], [5.529, 4.785, 6.046], [4.272, 1.072, 10.425], [5.599, 0.946, 6.26], [9.341, 0.075, 5.937], [0.177, 9.341, 13.246], [7.541, 5.536, 7.616], [2.897, 3.779, 6.499], [3.944, 3.884, 14.398], [0.413, 10.182, 5.675], [8.28, 0.438, 8.875], [1.871, 7.53, 12.009], [4.138, 5.215, 8.337], [7.196, 8.347, 6.064], [1.465, 5.2, 10.81], [7.485, 8.244, 11.892], [0.414, 9.15, 10.509], [2.386, 4.082, 14.792], [1.6, 8.876, 9.415], [5.704, 4.009, 12.556], [1.435, 9.415, 7.915], [3.192, 10.084, 6.027], [8.231, 4.339, 5.374], [9.432, 1.55, 12.605], [5.116, 2.912, 7.8], [6.744, 0.899, 8.59], [8.392, 6.768, 9.806], [7.1, 5.345, 6.056], [7.702, 2.66, 7.101], [7.386, 6.855, 8.56], [2.953, 9.359, 10.123], [7.171, 6.848, 5.376], [1.519, 3.672, 10.33], [4.954, 5.776, 9.6], [3.311, 1.61, 11.602], [7.929, 3.216, 11.261], [4.353, 10.076, 9.838], [8.347, 6.961, 11.422], [7.008, 9.538, 11.044], [1.708, 10.411, 6.658], [7.702, 8.119, 7.593], [9.097, 1.572, 5.286], [5.081, 4.867, 13.787], [7.197, 1.698, 17.921], [4.488, 10.1, 8.256], [6.295, 1.896, 7.398], [1.762, 7.263, 9.351], [4.154, 1.428, 13.028], [5.653, 8.899, 6.081], [4.717, 10.113, 6.647], [10.487, 3.394, 6.588], [2.838, 3.084, 11.089], [2.289, 6.546, 10.7], [3.88, 6.296, 10.69], [4.562, 5.831, 25.57], [0.484, 5.98, 21.884], [1.271, 5.626, 20.019], [6.0, 9.334, 24.043], [1.473, 2.205, 20.403], [5.193, 0.406, 19.812], [3.095, 5.902, 21.351], [9.474, 0.495, 21.521], [9.706, 7.577, 21.672], [2.884, 8.425, 20.596], [0.199, 2.112, 21.941], [5.213, 4.247, 19.978], [2.12, 5.833, 25.519], [0.75, 2.334, 24.038], [9.812, 9.333, 25.57], [4.886, 0.584, 23.752], [5.561, 2.278, 21.768], [6.786, 9.509, 20.154], [5.014, 4.915, 17.351], [10.134, 7.584, 23.755], [1.432, 9.446, 19.656], [4.887, 7.582, 23.756], [0.336, 9.401, 21.922], [10.136, 4.084, 23.754], [6.727, 5.74, 20.149], [2.12, 2.334, 25.511], [3.568, 1.104, 16.016], [8.666, 4.082, 25.147], [6.003, 2.333, 24.048], [6.357, 2.367, 19.766], [9.812, 5.833, 25.57], [4.302, 7.533, 21.524], [4.72, 2.435, 18.4], [4.886, 4.082, 23.756], [2.162, 0.581, 23.556], [8.353, 9.144, 21.327], [0.751, 5.834, 24.044], [2.12, 9.337, 25.516], [3.414, 4.081, 25.144], [7.371, 2.336, 25.526], [7.414, 4.079, 23.563], [9.918, 2.638, 17.147], [4.053, 4.168, 21.654], [9.238, 4.252, 18.41], [7.414, 0.589, 23.563], [2.662, 3.888, 20.042], [7.413, 7.583, 23.562], [4.561, 9.332, 25.567], [3.414, 0.582, 25.142], [0.088, 0.579, 19.859], [6.0, 5.832, 24.046], [2.723, 5.754, 18.512], [3.415, 7.582, 25.145], [7.37, 9.337, 25.516], [5.618, 5.782, 21.964], [2.164, 4.085, 23.557], [5.364, 9.405, 21.941], [8.665, 7.583, 25.146], [9.814, 2.332, 25.567], [10.134, 0.583, 23.752], [0.243, 7.693, 19.909], [2.444, 3.948, 16.476], [4.561, 2.331, 25.57], [3.058, 2.396, 21.86], [7.753, 3.839, 19.74], [4.16, 0.699, 21.662], [7.371, 5.834, 25.518], [5.762, 7.594, 20.063], [7.699, 0.942, 20.53], [2.163, 7.583, 23.561], [0.751, 9.333, 24.042], [8.666, 0.583, 25.146], [0.82, 0.337, 15.378], [0.114, 9.091, 15.867], [10.391, 5.838, 18.279], [4.518, 6.334, 13.503], [8.126, 2.114, 16.431], [2.268, 2.13, 18.309], [6.333, 4.994, 14.821], [3.418, 9.302, 14.119], [8.378, 6.374, 20.89], [7.686, 6.027, 18.271], [0.287, 9.184, 17.728], [7.137, 9.217, 16.379], [6.141, -0.392, 14.58], [7.149, 2.322, 14.88], [1.476, 2.75, 14.47], [7.967, 4.105, 16.721], [6.539, 5.581, 16.571], [4.082, 0.597, 17.914], [1.325, 1.991, 16.501], [5.397, 10.1, 17.192], [6.253, 7.339, 16.293], [4.379, 0.253, 14.49], [1.983, 0.755, 11.812], [9.846, 7.171, 11.954], [2.562, 0.456, 20.501], [2.773, 7.219, 14.037], [0.225, 3.84, 19.748], [7.747, 9.025, 18.476], [1.771, 5.434, 14.271], [2.769, 9.85, 18.168], [7.731, 0.761, 13.672], [9.268, 7.597, 18.226], [3.426, 4.086, 18.168], [8.979, 8.085, 16.045], [0.783, 0.951, 13.377], [1.399, 7.934, 15.451]]}, "run_times": ["melt and quench of 2 cells with the learned potential PET-MAD, 64 runs (180 atoms): 2,372 to 5,645 s each on 4 vCPUs (AMD EPYC, Intel Xeon).", "r²SCAN relaxation, 128 runs (180 atoms): 135 to 1,018 s each on 16 vCPUs (AMD EPYC, Intel Xeon).", "HSE06 single point, 4 runs (180 atoms): 771 to 895 s each on 16 vCPUs (AMD EPYC)."]}